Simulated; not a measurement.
{"formula": "Pr2Ta2O7Cl2", "space_group": "C2/m", "property": "large polarons", "method": {"name": "r²SCAN, by Fröhlich's model and Feynman's solution of it, from the band masses, the Born charges and the vibrations at Γ", "program": "our DFT code", "known_error": "In our tests on six simple semiconductors and halides, the electrons' coupling lay within 20% of the value that follows from measurements in five (listed by Devreese, arXiv:cond-mat/0004497) and was half of it in CuCl (whose measured phonon we took from memory), and holes, edges of d or f bands and compounds of Pb, Bi or Po weren't tested; none of those tests used our PAW files with 4f in the core."}, "notes": ["Spin–orbit coupling is left out. Where an edge is made of the levels of Ta, other than s levels, it can change that carrier's mass severalfold, and the other values change with the mass.", "With 4f held in the core, the band edges are those of the other electrons, and the real crystal may have a 4f level between them.", "Masses are in electron masses, at the polar phonons' energy from each band edge, and α is the Fröhlich coupling. The model leaves out short-range forces, which can trap a carrier whatever its α.", "Here k is in the reciprocal vectors of the cell that is given.", "The remaining notes are on the crystal's structure and ground state.", "Pr is calculated as trivalent, with its 4f electrons held in the core, so their moment and levels are left out. Its PAW file is pslibrary's, regenerated with an added f projector that was set by agreement with VASP.", "Pr's filled 4f level can really lie above the anions' bands, and narrow the gap greatly.", "The gap in r²SCAN is usually too narrow, unless a real 4f level lies inside it.", "The ground state's values with spin–orbit coupling are our DFT code's without it, plus the changes that VASP finds in r²SCAN, since our DFT code can't add it with our PAW files that hold 4f electrons in the core."], "values": {"electron_frohlich_coupling": null, "electron_polaron_binding_meV": null, "electron_polaron_mass_m_e": null, "hole_frohlich_coupling": 4.47, "hole_polaron_binding_meV": 317, "hole_polaron_mass_m_e": null, "mean_longitudinal_polar_phonon_meV": 67}, "structure": {"cell": {"a": 15.475, "b": 3.936, "c": 6.938, "beta": 113.48}, "sites": [["Pr", "4i", 0.3093, 0, 0.3353], ["Ta", "4i", 0.0342, 0, 0.2967], ["O", "2a", 0, 0, 0], ["O", "4i", 0.0802, 0, 0.6518], ["O", "4i", 0.1729, 0, 0.4278], ["O", "4i", 0.4565, 0, 0.6665], ["Cl", "4i", 0.3224, 0, 0.9326]], "relaxed_in": "r²SCAN", "starting_structure": "a calculated one from the Materials Project"}, "ground_state": {"method": "r²SCAN", "program": "our DFT code", "energy_above_hull_meV_per_atom": 0, "magnetic_order_without_4f_moments": "none"}, "notes_on_the_results": {"notes": ["ε∞ is 4.53 and ε₀ is 25.0, and 1/ε∞ − 1/ε₀, as a mean over directions, is 0.176. The longitudinal polar modes that screen most lie between 35 and 91 meV.", "Electrons, at the zone-boundary point k = (1, 0, 0): the conductivity mass is 3.2, and α uses ⟨√m⟩² = 4.5. Summed over the polar modes, α is 5.34, and with a mean phonon of 66 meV the length √(ħ/2mω) is 3.6 Å. The polaron is bound by 384 meV, and its mass is 43. With the band's anisotropy, the coupling adds to the polaron's mass, to first order, as α = 8.97 would in a round band. By direction and band, the masses run from about 0.97 to 44 or more, so one mass stands for them only roughly. The polaron's mass is unsure, since at so strong a coupling it rises steeply with any error in α, and the carrier may trap itself. Many carriers would lie further from the edge than the band was followed, so the conductivity mass and the polaron's mass are rough. None of these numbers for the electrons counts as a value, since in r²SCAN another valley at the zone-boundary point k = (1, 0, −0.5), or a flat stretch of the band, lies within 0.05 eV of their edge, and the model leaves that out.", "Holes, at a point near k = (0, 0.48, 0): the conductivity mass is 2.7, and α uses ⟨√m⟩² = 3.1. Summed over the polar modes, α is 4.47, and with a mean phonon of 66 meV the length √(ħ/2mω) is 4.3 Å. The polaron is bound by 317 meV, and its mass is 13. With the band's anisotropy, the coupling adds to the polaron's mass, to first order, as α = 6.47 would in a round band. By direction and band, the masses run from about 1.0 to 12 or more, so one mass stands for them only roughly. The polaron's mass counts as no value, since at so strong a coupling it rises steeply with any error in α, and the carrier may trap itself. Another valley at Γ, 0.07 eV further from the gap, is left out.", "Each band within 0.12 eV of an edge is calculated out to 0.4 Å⁻¹ from it, and interpolated smoothly between the calculated directions. The conductivity mass is from the carriers' mean squared speed in those bands, by Boltzmann's weights. Their kT is set to two fifths of the phonons' energy, so that a parabolic band's current would be carried at that energy.", "For the coupling and the range of masses, a band is taken as a parabola in each direction, which understates α and the polaron's mass where it flattens further out. Where it doesn't reach the phonons' energy, the parabola is fitted where it comes nearest to that, and is rough. In the coupling, a split-off band counts by its Boltzmann factor at 300 K, or is left out if it's over 0.04 eV away and flat in some direction. A polaron's mass is the conductivity mass times the factor that Feynman's whole solution gives for the ellipsoid that best fits its band."]}, "run_times": {"this_property": ["Our DFT code, r²SCAN DFPT Γ-point phonons, permittivity and Born charges with their ground state (13 atoms, 48 k-points, 96-point k-mesh for the field's response in a reduced basis, 720-point k-mesh for the sum of the electric susceptibility): 5.9 min on 16 vCPUs (AMD EPYC).", "Our DFT code, r²SCAN single point with band energies, 2 runs (13 atoms, 48 k-points): 9 s (bands at 105 k-points) and 13 s (bands at 197 k-points) on 16 vCPUs (AMD EPYC).", "Our DFT code, r²SCAN single point with band energies, 5 runs (13 atoms, 48 k-points): from 9 s (bands at 5 k-points) to 11 s (bands at 10 k-points) on 4 vCPUs (AMD EPYC), summing to 49 s.", "Together these used 1.7 vCPU-hours."]}}